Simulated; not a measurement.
{"formula": "LiMoO2(AsO4)", "space_group": "P2_1", "property": "electric field gradients and quadrupole couplings", "method": {"name": "r²SCAN", "program": "dft", "known_error": "In our tests on 74 crystals, 83 quadrupole couplings of various elements lay typically 10% from the measured ones, and within 25% four times in five, though small ones can be far off."}, "notes": ["The gradients are for atoms at rest. Vzz is the tensor's principal value of largest size. A coupling is the size of eQVzz/h, for the isotope's tabulated quadrupole moment Q (Stone, IAEA, INDC(NDS)-0833, 2021). A site's number counts its element's sites in the structure's order.", "The remaining notes are on the crystal's structure and ground state.", "The gap in r²SCAN is typically 20 to 30% too narrow, by our tests."], "caution": "Some of these results are doubtful; see the notes after them.", "values": {"sites": {"Li1": {"Vzz_1e21_V_per_m2": 0.2, "asymmetry": 0.25, "isotope": "7Li", "quadrupole_coupling_size_MHz": 0.195, "highest_NQR_line_MHz": 0.099}, "Li2": {"Vzz_1e21_V_per_m2": 0.1, "asymmetry": 0.92, "isotope": "7Li", "quadrupole_coupling_size_MHz": 0.096, "highest_NQR_line_MHz": 0.054}, "Mo1": {"Vzz_1e21_V_per_m2": -6.94, "asymmetry": 0.12, "isotope": "95Mo", "quadrupole_coupling_size_MHz": 3.69, "highest_NQR_line_MHz": 1.1}, "Mo2": {"Vzz_1e21_V_per_m2": 8.83, "asymmetry": 0.67, "isotope": "95Mo", "quadrupole_coupling_size_MHz": 4.7, "highest_NQR_line_MHz": 1.31}, "As1": {"Vzz_1e21_V_per_m2": 5.71, "asymmetry": 0.67, "Vzz_axis": "at 82° to its shortest bond (to O)", "isotope": "75As", "quadrupole_coupling_size_MHz": 42.9, "highest_NQR_line_MHz": 23.0}, "As2": {"Vzz_1e21_V_per_m2": -4.46, "asymmetry": 0.67, "Vzz_axis": "towards a neighbouring O", "isotope": "75As", "quadrupole_coupling_size_MHz": 33.6, "highest_NQR_line_MHz": 18.0}, "O1": {"Vzz_1e21_V_per_m2": 5.91, "asymmetry": 0.51, "isotope": "17O", "quadrupole_coupling_size_MHz": 3.66, "highest_NQR_line_MHz": 1.05}, "O2": {"Vzz_1e21_V_per_m2": 4.54, "asymmetry": 0.72, "isotope": "17O", "quadrupole_coupling_size_MHz": 2.81, "highest_NQR_line_MHz": 0.778}, "O3": {"Vzz_1e21_V_per_m2": 13.3, "asymmetry": 0.3, "isotope": "17O", "quadrupole_coupling_size_MHz": 8.26, "highest_NQR_line_MHz": 2.44}, "O4": {"Vzz_1e21_V_per_m2": 13.0, "asymmetry": 0.35, "isotope": "17O", "quadrupole_coupling_size_MHz": 8.04, "highest_NQR_line_MHz": 2.36}, "O5": {"Vzz_1e21_V_per_m2": 14.2, "asymmetry": 0.14, "isotope": "17O", "quadrupole_coupling_size_MHz": 8.77, "highest_NQR_line_MHz": 2.62}, "O6": {"Vzz_1e21_V_per_m2": 13.0, "asymmetry": 0.38, "isotope": "17O", "quadrupole_coupling_size_MHz": 8.05, "highest_NQR_line_MHz": 2.35}, "O7": {"Vzz_1e21_V_per_m2": 13.5, "asymmetry": 0.3, "isotope": "17O", "quadrupole_coupling_size_MHz": 8.33, "highest_NQR_line_MHz": 2.46}, "O8": {"Vzz_1e21_V_per_m2": 13.2, "asymmetry": 0.27, "isotope": "17O", "quadrupole_coupling_size_MHz": 8.17, "highest_NQR_line_MHz": 2.42}, "O9": {"Vzz_1e21_V_per_m2": 4.97, "asymmetry": 0.3, "isotope": "17O", "quadrupole_coupling_size_MHz": 3.07, "highest_NQR_line_MHz": 0.907}, "O10": {"Vzz_1e21_V_per_m2": 14.3, "asymmetry": 0.29, "isotope": "17O", "quadrupole_coupling_size_MHz": 8.87, "highest_NQR_line_MHz": 2.62}, "O11": {"Vzz_1e21_V_per_m2": 13.1, "asymmetry": 0.04, "isotope": "17O", "quadrupole_coupling_size_MHz": 8.13, "highest_NQR_line_MHz": 2.44}, "O12": {"Vzz_1e21_V_per_m2": 5.04, "asymmetry": 0.12, "isotope": "17O", "quadrupole_coupling_size_MHz": 3.12, "highest_NQR_line_MHz": 0.932}}}, "structure": {"cell": {"a": 5.148, "b": 8.54, "c": 10.349, "beta": 94.89}, "sites": [["Li", "2a", -0.0163, 0, 0.377], ["Li", "2a", 0.2931, 0.3217, 0.8943], ["Mo", "2a", 0.1198, 0.6412, 0.3383], ["Mo", "2a", 0.3204, 0.1553, 0.1507], ["As", "2a", 0.1605, 0.9233, 0.8902], ["As", "2a", 0.3711, 0.29, 0.4599], ["O", "2a", 0.034, 0.1125, 0.2163], ["O", "2a", 0.0711, 0.2943, 0.726], ["O", "2a", 0.109, 0.9685, 0.729], ["O", "2a", 0.1217, 0.3612, 0.0592], ["O", "2a", 0.1657, 0.1494, 0.4973], ["O", "2a", 0.2338, 0.0989, 0.9624], ["O", "2a", 0.2494, 0.4714, 0.4825], ["O", "2a", 0.3331, 0.786, 0.454], ["O", "2a", 0.3444, 0.6157, 0.2316], ["O", "2a", 0.394, 0.7915, 0.9291], ["O", "2a", 0.4501, 0.2738, 0.3047], ["O", "2a", 0.4924, 0.985, 0.1743]], "relaxed_in": "r²SCAN", "starting_structure": "a measured one from the Crystallography Open Database"}, "ground_state": {"method": "r²SCAN", "program": "dft", "energy_above_hull_meV_per_atom": 19, "magnetic_order": "none"}, "notes_on_the_results": {"notes": ["By Löwdin's projections, As1's p orbital along the axis of Vzz holds 0.65 electrons, and the two across it 0.65 each on average; As2's p orbital along the axis of Vzz holds 0.64 electrons, and the two across it 0.65 each on average. These counts move charge from anions to cations, so they compare only between sites with like neighbours, and to about 0.03 electron. In our tests an imbalance of under 0.2 electron followed the gradient poorly.", "Where the asymmetry is near 1, Vzz's sign and axis say little."]}, "run_times": {"this_property": ["r²SCAN single point with electric field gradients (36 atoms, 90 k-points): 28 s on 16 vCPUs (AMD EPYC).", "r²SCAN single point (36 atoms, 90 k-points): 39 s on 16 vCPUs (AMD EPYC).", "Together these used 18 vCPU-minutes."]}}